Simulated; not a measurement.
{"formula": "TlCdBrCl2", "space_group": "Cmcm", "property": "Bader charges", "method": {"name": "r²SCAN+rVV10, with Bader's analysis of the density", "program": "our DFT code", "known_error": "In our tests on over 100 crystals, our DFT code's and VASP's mean charges of an element differed by 0.01 e in the median, and by about 0.3 e at most, in perchlorates, where our DFT code's match a calculation with all the electrons."}, "notes": ["A Bader charge is not an oxidation state: in a salt it's usually smaller, and in an alloy it also counts how the atoms share the space.", "Our own script averages the atoms' charges, and gives any maximum of the density on a bond between two like atoms of a non-metal or metalloid to those atoms.", "The values leave out spin–orbit coupling.", "The remaining notes are on the crystal's structure and ground state.", "Without spin–orbit coupling, the gap in r²SCAN+rVV10 of a halide of Tl or Pb is typically about 10% too narrow."], "values": {"mean_charges_e": {"Tl": 0.75, "Cd": 1.14, "Br": -0.61, "Cl": -0.64}, "mean_basin_volumes_Å3": {"Tl": 30.8, "Cd": 17.2, "Br": 33.3, "Cl": 31.4}}, "structure": {"cell": {"a": 4.149, "b": 16.849, "c": 8.356}, "sites": [["Tl", "4c", 0, 0.2919, 0.25], ["Cd", "4a", 0, 0, 0], ["Br", "4c", 0, 0.4966, 0.25], ["Cl", "8f", 0, 0.1449, 0.0063]], "relaxed_in": "r²SCAN+rVV10", "starting_structure": "a calculated one from the Alexandria database"}, "ground_state": {"method": "r²SCAN+rVV10", "program": "our DFT code", "energy_above_hull_meV_per_atom": 84, "magnetic_order": "none"}, "run_times": {"this_property": ["Our DFT code, r²SCAN+rVV10 single point with Bader charges (10 atoms, 160 k-points): 34 s on 4 vCPUs (Intel Xeon)."]}}